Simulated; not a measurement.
{"formula": "Dy2S3", "space_group": "Pnma", "property": "relaxed structure and ground state", "method": {"name": "HSEsol", "program": "our DFT code", "in_general": "The crystal is relaxed with density functional theory in our DFT code, a plane-wave PAW code, using HSEsol, a hybrid of PBEsol with a quarter of exact exchange at short range, with spin. DFT starts from a learned potential's guess (PET-MAD or PET-OMat) where that lies near the starting structure, and from the starting structure too where the guess goes far. A few collinear magnetic orders are tried wherever a moment survives, and the relaxation keeps the starting symmetry unless such an order lowers it. All this is at 0 K, for perfectly ordered crystals, without zero-point energy, spin–orbit coupling, a Hubbard U or long-range dispersion forces. Here r²SCAN relaxes each crystal first and searches its magnetic orders. HSEsol then relaxes it again on a coarser k-mesh, and its energy is corrected to the usual mesh by the change that r²SCAN shows between the two. In HSE06, where we tested it, that leaves an error of about 2 meV per atom in an insulator, and up to 20 in a metal. Where both functionals give a crystal no moments and a gap of over 0.15 eV, and r²SCAN shows that the coarser mesh displaces its structure, that is corrected in the same way.", "caveats": ["Holding 4f in the core can leave false steps in formation energy against La and Lu, which keep it in the valence. We haven't measured them in HSEsol. A frozen 4f shell overstates the lanthanides' contraction. In our r²SCAN tests against measured cells, insulators' volumes were typically 2% too large with Pr or Nd and 1 to 2% too small with Dy to Tm, against 0.5% too large with Y, La or Lu.", "HSEsol keeps HSE06's screening length, which HSE06's authors chose partly by its agreement with 13 solids' measured band gaps, and this crystal may have been among them.", "Our PAW files hold the 4f electrons of Dy in the core, as those of a trivalent ion, so its 4f moments and levels are left out unless a method treats that shell by name."]}, "notes": ["Dy is calculated as trivalent, with its 4f electrons held in the core, so their moment and levels are left out. Its PAW file is pslibrary's, regenerated by Quantum ESPRESSO 7.5's atomic code with an added f projector that was set by agreement with VASP.", "Holding 4f in the core can leave false steps in formation energy against La and Lu, which keep it in the valence. We haven't measured them in HSEsol. A frozen 4f shell overstates the lanthanides' contraction. In our r²SCAN tests against measured cells, insulators' volumes were typically 2% too large with Pr or Nd and 1 to 2% too small with Dy to Tm, against 0.5% too large with Y, La or Lu."], "structure": {"cell": {"a": 7.197, "b": 3.842, "c": 14.99}, "sites": [["Dy", "4c", 0.1411, 0.25, 0.2042], ["Dy", "4c", 0.2665, 0.25, 0.9571], ["S", "4c", 0.0081, 0.25, 0.3916], ["S", "4c", 0.1497, 0.25, 0.7818], ["S", "4c", 0.3766, 0.25, 0.5675]], "relaxed_in": "HSEsol", "starting_structure": "a measured one from the Crystallography Open Database", "before_relaxation": {"space_group": "Pnma", "cell": {"a": 7.284, "b": 3.881, "c": 15.143}, "sites": [["Dy", "4c", 0.1406, 0.25, 0.2043], ["Dy", "4c", 0.2669, 0.25, 0.9571], ["S", "4c", 0.0093, 0.25, 0.3921], ["S", "4c", 0.1499, 0.25, 0.7816], ["S", "4c", 0.3754, 0.25, 0.567]]}}, "values": {"volume_Å3_per_atom": 20.72, "density_g_per_cm3": 6.75, "formation_energy_eV_per_atom": -2.37, "band_gap_eV": 1.31, "least_direct_gap_eV": 1.33, "magnetic_order_without_4f_moments": "none"}, "measured": ["Measured at an unlisted temperature: a = 7.284 Å, b = 3.881 Å and c = 15.143 Å (Meetsma et al., Acta Crystallographica C, 1991; COD 2000171). The relaxed volume is 3.2% smaller. In the measured cell, the relaxed fractional coordinates put every atom within 0.02 Å of its measured place."], "notes_on_the_results": {"notes": ["Relaxed Dy₂S₃: space group Pnma, 20 atoms in the primitive cell, 20.72 Å³ per atom, 6.75 g/cm³", "Neighbours: Dy1 has 8 S at 2.70 to 3.01 Å. Dy2 has 7 S at 2.70 to 2.86 Å. S1 has 5 Dy at 2.70 to 3.01 Å. S2 has 5 Dy (2 at 2.70, 1 at 2.76 and 2 at 2.85 Å). S3 has 5 Dy (2 at 2.74, 2 at 2.81 and 1 at 2.83 Å). The shortest Dy–Dy distance is 3.81 Å.", "Formation energy: −2.370 eV per atom, from hcp Dy (space group P6_3/mmc, with weak antiferromagnetic 5d moments in HSEsol) and orthorhombic S₈ (space group Fddd).", "Magnetism: no moments. Dy's 4f moment is left out, since its 4f electrons are held in the core.", "r²SCAN had relaxed the crystal to 21.45 Å³ per atom.", "Band gap (HSEsol): 1.31 eV, indirect, from a point near k = (0.42, 0, 0) to Γ. The least direct gap is 1.33 eV, at Γ. On this structure r²SCAN's gap is 0.95 eV, and its least direct gap is 0.98 eV. Here k is in the reciprocal axes of the conventional cell."]}, "run_times": {"this_calculation": ["The learned potential PET-OMat, first guess at the structure, which DFT may not use (20 atoms): 9 s on 4 vCPUs (Intel Xeon).", "Our DFT code, r²SCAN single point, 4 runs (20 atoms): from 19 s (18 k-points) to 56 s (96 k-points) on 4 vCPUs (Intel Xeon), summing to 2.5 min.", "Our DFT code, r²SCAN relaxation (20 atoms, 24 k-points, 5 steps): 10 s on 16 vCPUs (Intel Xeon).", "Our DFT code, HSEsol relaxation (20 atoms, 18 k-points, 6 steps): 6.9 min on 16 vCPUs (AMD EPYC).", "Our DFT code, r²SCAN single point with band energies (20 atoms, 64 k-points, bands at 84 k-points): 13 s on 16 vCPUs (AMD EPYC).", "Our DFT code, r²SCAN single point with band energies, 2 runs (20 atoms, 64 k-points): 38 s (bands at 9 k-points) and 45 s (bands at 8 k-points) on 4 vCPUs (Intel Xeon).", "Our DFT code, HSEsol single point with band energies (20 atoms, 42 k-points, bands at 1 k-point): 96 s on 32 vCPUs (Intel Xeon).", "Together these used 3.1 vCPU-hours."]}}